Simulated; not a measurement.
{"material": "amorphous Dy₂Si₂O₇ on 3C-SiC", "family": "amorphous insulators on silicon, germanium and other cubic channels", "design": {"channel": "3C-SiC", "host": "Dy", "guest": "Si", "share": 0.5, "nitrogen": 0}, "what": "one cell of amorphous Dy₂Si₂O₇", "formula": "Dy20O70Si20", "method": "Quenched from the melt with the learned potential PET-MAD, which also gave the vibrations, and relaxed with its cell in r²SCAN (our DFT code). The gap with vibrations is from one snapshot, so its difference from the gap at rest is noisy. A gap is at Γ. It passes over one filled level for every 20 anions, and up to as many empty ones that are spread over fewer than ten atoms. The optical permittivity is from r²SCAN in VASP.", "check_against_measurements": {"summary": "This method failed its check, against internal photoemission from one group on 12 channels and photoemission from seven groups on silicon. Between channels, a change in the insulator's conduction edge over the channel's valence edge was 0.68 eV off (root mean square), where 0.5 was allowed and predicting no change gives 0.70. A change of insulator was 0.69 eV off for electrons, against 0.64, and 0.87 for holes, against 0.92. Without silica, both were about twice as far off as predicting no change. Against internal photoemission, the conduction edges of insulators other than silica lay 0.5 eV too low on silicon, on average, and 0.5 eV too high on germanium. Barriers for holes were 0.7 eV too high on average, and Al₂O₃'s and HfO₂'s on silicon 0.9 to 2.3 eV too high. Nine of the alloy channels weren't compared, SiGe among them. The channel's gap, which the barrier for electrons subtracts, is unchecked, as are the density, the permittivity and the bonds.", "properties": {}}, "known_limit": "Where our DFT code holds a lanthanide's 4f shell in the core, it uses pslibrary's PAW files with an added f projector. That projector was set by agreement with VASP, so a repeat in VASP isn't wholly independent.", "caveats": ["The learned potential treated Dy as Y. DFT has Dy with its 4f shell in the core, so the edges leave out any 4f levels.", "By our own rule, a cell is partly crystallised if its cations' strongest Bragg peak is over half a perfect crystal's. Glassy ones have 0.15 to 0.4 of it, and some lie between.", "The hybrid's gaps of these glasses can miss those of real films by about 2 eV either way. Silica's is 9.9 eV against a measured 8.9 (Afanas'ev and Stesmans, 2000)."], "quench_ps": 13.8, "partly_crystallised": false, "density_g_cm3": 5.418, "optical_permittivity_zz": 2.99, "gap_ev": {"r2scan": 4.623, "hse06": 5.701, "dielectric_dependent_pbe0": 7.258, "dielectric_dependent_pbe0_with_vibrations": 7.083}, "cations": {"Dy": {"anions_around": 6.8, "median_bond_angstrom": 2.311}, "Si": {"anions_around": 4.0, "median_bond_angstrom": 1.633}}, "largest_force_left_ev_angstrom": 0.033, "structure_from_learned_potential": {"lattice_angstrom": [[11.496, 0.0, 0.0], [0.0, 11.496, 0.0], [0.0, 0.0, 11.496]], "sites_fractional": [["Si", 0.7694, 0.5391, 0.3812], ["O", 0.5865, 0.7015, 0.0112], ["O", 0.8535, 0.6002, 0.2828], ["Si", 0.5975, 0.7105, 0.4736], ["Dy", 0.1801, 0.7983, 0.4549], ["Si", 0.1848, 0.5123, 0.825], ["O", 0.8299, 0.9854, 0.5603], ["Dy", 0.9087, 0.8678, 0.9527], ["Dy", 0.0142, 0.6723, 0.6906], ["O", 0.8595, 0.3283, 0.2342], ["Dy", 0.6323, 0.263, 0.9527], ["O", 0.1339, 0.9911, 0.8447], ["O", 0.0161, 0.6871, 0.4907], ["Dy", 0.1393, 0.07, 0.386], ["Dy", 0.358, 0.1974, 0.1038], ["Dy", 0.3861, 0.2822, 0.809], ["O", 0.4207, 0.8468, 0.2219], ["O", 0.888, 0.3235, 0.6726], ["Dy", 0.8778, 0.8318, 0.4566], ["O", 0.468, 0.4783, 0.75], ["O", 0.2275, 0.3866, 0.7769], ["O", 0.1002, 0.1781, 0.5332], ["O", 0.4615, 0.3453, 0.971], ["Si", 0.907, 0.6047, 0.1449], ["O", 0.0466, 0.4547, 0.5667], ["O", 0.8408, 0.7928, 0.6643], ["Dy", 0.3705, 0.6745, 0.6441], ["O", 0.2938, 0.0092, 0.519], ["O", 0.9411, 0.963, 0.1038], ["O", 0.075, 0.1982, 0.7723], ["O", 0.7314, 0.8455, 0.9024], ["O", 0.0387, 0.5735, 0.1793], ["O", 0.4994, 0.9001, 0.9228], ["O", 0.4134, 0.5976, 0.1432], ["Si", 0.6072, 0.0945, 0.6867], ["Si", 0.6185, 0.0401, 0.1616], ["O", 0.2625, 0.5475, 0.9399], ["O", 0.5468, 0.1312, 0.0798], ["O", 0.3143, 0.0211, 0.1153], ["O", 0.6659, 0.4773, 0.3138], ["Dy", 0.1948, 0.3246, 0.5937], ["O", 0.754, 0.0906, 0.1589], ["O", 0.396, 0.3067, 0.6159], ["O", 0.8802, 0.7186, 0.076], ["Si", 0.1555, 0.8559, 0.8061], ["Si", 0.9357, 0.2471, 0.3189], ["O", 0.3635, 0.7817, 0.494], ["O", 0.2897, 0.1157, 0.7258], ["Si", 0.8744, 0.0249, 0.205], ["O", 0.2352, 0.3918, 0.4131], ["Dy", 0.7134, 0.0988, 0.428], ["O", 0.2569, 0.1842, 0.9299], ["O", 0.8529, 0.4908, 0.0733], ["Dy", 0.0611, 0.5377, 0.3775], ["O", 0.8803, 0.2067, 0.4389], ["O", 0.215, 0.6332, 0.3368], ["Si", 0.8, 0.9274, 0.6915], ["O", 0.046, 0.7797, 0.853], ["O", 0.272, 0.8229, 0.8808], ["O", 0.2404, 0.2005, 0.267], ["O", 0.3901, 0.9031, 0.7151], ["O", 0.3889, 0.5168, 0.5352], ["O", 0.4494, 0.7037, 0.8204], ["Dy", 0.6634, 0.5523, 0.7088], ["O", 0.5237, 0.6459, 0.3713], ["O", 0.2155, 0.8019, 0.1208], ["O", 0.6656, 0.3564, 0.1305], ["O", 0.1578, 0.8251, 0.6671], ["O", 0.57, 0.0325, 0.293], ["Dy", 0.2158, 0.6182, 0.1222], ["Si", 0.909, 0.4362, 0.5921], ["Si", 0.6165, 0.8369, 0.9761], ["Si", 0.6073, 0.3529, 0.2681], ["O", 0.4696, 0.3635, 0.2562], ["O", 0.6998, 0.4354, 0.8585], ["Dy", 0.4583, 0.5498, 0.9549], ["Si", 0.1785, 0.1235, 0.8278], ["O", 0.8258, 0.9572, 0.3183], ["Dy", 0.8875, 0.4069, 0.8543], ["O", 0.6044, 0.4349, 0.5787], ["Dy", 0.4378, 0.9288, 0.4002], ["O", 0.8595, 0.5379, 0.6805], ["O", 0.8878, 0.9958, 0.7776], ["O", 0.0435, 0.5165, 0.8463], ["Dy", 0.5483, 0.7233, 0.1974], ["Si", 0.1966, 0.3304, 0.2912], ["O", 0.6545, 0.2503, 0.3435], ["Dy", 0.9399, 0.1403, 0.6348], ["O", 0.565, 0.6857, 0.6071], ["O", 0.8535, 0.457, 0.4607], ["O", 0.4906, 0.0656, 0.603], ["O", 0.5598, 0.1689, 0.7993], ["O", 0.6977, 0.1638, 0.6083], ["O", 0.8306, 0.2841, 0.9966], ["O", 0.2342, 0.4209, 0.1929], ["Si", 0.4686, 0.4276, 0.6112], ["O", 0.9713, 0.1259, 0.2523], ["O", 0.6632, 0.9657, 0.7152], ["O", 0.0539, 0.3272, 0.3216], ["Si", 0.3594, 0.0225, 0.6412], ["Si", 0.293, 0.9, 0.1797], ["Dy", 0.3773, 0.5168, 0.3376], ["O", 0.7324, 0.651, 0.4603], ["O", 0.2019, 0.6035, 0.7176], ["O", 0.2484, 0.9281, 0.3147], ["Si", 0.406, 0.8361, 0.8413], ["O", 0.615, 0.8442, 0.4355], ["O", 0.04, 0.923, 0.4372], ["O", 0.6285, 0.904, 0.106], ["Si", 0.8073, 0.362, 0.1108]]}, "structure_after_r2scan": {"lattice_angstrom": [[11.615, -0.11, 0.012], [-0.11, 11.503, 0.026], [0.012, 0.026, 11.314]], "sites_fractional": [["Si", 0.7702, 0.5389, 0.3807], ["O", 0.5869, 0.7029, 0.0133], ["O", 0.8545, 0.6011, 0.2816], ["Si", 0.5986, 0.7065, 0.4729], ["Dy", 0.1808, 0.8017, 0.4613], ["Si", 0.1862, 0.5132, 0.8247], ["O", 0.8288, 0.9867, 0.5608], ["Dy", 0.9071, 0.8687, 0.949], ["Dy", 0.0165, 0.6698, 0.6936], ["O", 0.8591, 0.3257, 0.2342], ["Dy", 0.6316, 0.2655, 0.9478], ["O", 0.1315, 0.9903, 0.8508], ["O", 0.0176, 0.688, 0.4927], ["Dy", 0.1413, 0.0698, 0.3822], ["Dy", 0.3641, 0.2021, 0.1068], ["Dy", 0.3848, 0.2821, 0.8098], ["O", 0.4198, 0.8481, 0.2236], ["O", 0.8905, 0.32, 0.6741], ["Dy", 0.8804, 0.8323, 0.4605], ["O", 0.4704, 0.4755, 0.7485], ["O", 0.2303, 0.3888, 0.7777], ["O", 0.1015, 0.1779, 0.5288], ["O", 0.4634, 0.3457, 0.9718], ["Si", 0.9076, 0.6043, 0.142], ["O", 0.0465, 0.4534, 0.5656], ["O", 0.8399, 0.7951, 0.6683], ["Dy", 0.3749, 0.6685, 0.6437], ["O", 0.2897, 0.0053, 0.5205], ["O", 0.9384, 0.9648, 0.1013], ["O", 0.0819, 0.1958, 0.7684], ["O", 0.7294, 0.8497, 0.9001], ["O", 0.0385, 0.5774, 0.1769], ["O", 0.4984, 0.8985, 0.9239], ["O", 0.411, 0.6033, 0.1445], ["Si", 0.6035, 0.0931, 0.6843], ["Si", 0.6198, 0.0422, 0.1623], ["O", 0.2635, 0.5501, 0.9403], ["O", 0.5503, 0.1337, 0.0805], ["O", 0.3201, 0.0245, 0.1181], ["O", 0.6668, 0.4772, 0.313], ["Dy", 0.1931, 0.3252, 0.5938], ["O", 0.7553, 0.0921, 0.1639], ["O", 0.3933, 0.3036, 0.6138], ["O", 0.8792, 0.7156, 0.0688], ["Si", 0.1543, 0.856, 0.8109], ["Si", 0.9375, 0.2472, 0.3183], ["O", 0.3642, 0.7795, 0.4951], ["O", 0.292, 0.111, 0.73], ["Si", 0.874, 0.0248, 0.2055], ["O", 0.2335, 0.3937, 0.4126], ["Dy", 0.7147, 0.1, 0.4259], ["O", 0.257, 0.1859, 0.933], ["O", 0.8556, 0.4878, 0.0707], ["Dy", 0.062, 0.5408, 0.3766], ["O", 0.8809, 0.2079, 0.4405], ["O", 0.2156, 0.6357, 0.3371], ["Si", 0.7965, 0.9286, 0.6937], ["O", 0.0463, 0.7769, 0.8576], ["O", 0.2704, 0.8251, 0.8848], ["O", 0.2384, 0.2053, 0.2634], ["O", 0.3892, 0.9009, 0.7155], ["O", 0.3893, 0.5135, 0.5336], ["O", 0.4427, 0.702, 0.8249], ["Dy", 0.667, 0.5465, 0.7034], ["O", 0.5246, 0.639, 0.372], ["O", 0.2145, 0.8068, 0.1206], ["O", 0.6662, 0.3572, 0.1291], ["O", 0.1547, 0.8284, 0.6698], ["O", 0.5715, 0.0319, 0.2955], ["Dy", 0.2149, 0.6234, 0.1212], ["Si", 0.9105, 0.4336, 0.5918], ["Si", 0.6159, 0.8384, 0.9755], ["Si", 0.606, 0.3537, 0.2673], ["O", 0.4694, 0.3639, 0.2525], ["O", 0.7023, 0.4334, 0.8559], ["Dy", 0.4566, 0.5512, 0.9586], ["Si", 0.1801, 0.1219, 0.8306], ["O", 0.8272, 0.9542, 0.3197], ["Dy", 0.888, 0.4071, 0.8559], ["O", 0.6021, 0.4312, 0.5736], ["Dy", 0.4387, 0.9295, 0.4039], ["O", 0.8623, 0.5348, 0.6814], ["O", 0.8841, 0.9997, 0.7799], ["O", 0.0464, 0.5154, 0.8464], ["Dy", 0.5476, 0.7286, 0.2015], ["Si", 0.1943, 0.3337, 0.2885], ["O", 0.6505, 0.2506, 0.3433], ["Dy", 0.9439, 0.139, 0.6331], ["O", 0.5667, 0.6833, 0.6093], ["O", 0.8526, 0.4563, 0.4606], ["O", 0.4878, 0.0621, 0.5992], ["O", 0.555, 0.1667, 0.7973], ["O", 0.6935, 0.1642, 0.6055], ["O", 0.8277, 0.2811, 0.9947], ["O", 0.2341, 0.4267, 0.1908], ["Si", 0.4679, 0.4242, 0.6085], ["O", 0.9722, 0.126, 0.2524], ["O", 0.6602, 0.9657, 0.7127], ["O", 0.0534, 0.3302, 0.3178], ["Si", 0.3578, 0.0198, 0.6424], ["Si", 0.2952, 0.9022, 0.1807], ["Dy", 0.3748, 0.5174, 0.3336], ["O", 0.7325, 0.6488, 0.4623], ["O", 0.2023, 0.6051, 0.7148], ["O", 0.2504, 0.9278, 0.3176], ["Si", 0.4031, 0.8346, 0.8435], ["O", 0.6121, 0.8389, 0.4289], ["O", 0.0405, 0.9242, 0.4393], ["O", 0.6284, 0.9069, 0.1062], ["Si", 0.8063, 0.3594, 0.1101]]}, "run_times": ["r²SCAN and HSE06 on the channel's crystal in our DFT code (8 atoms): 9 s on 16 vCPUs (AMD EPYC).", "melt, quench and vibrations of the glass with PET-MAD, 6 runs (110 atoms): 1,764 to 3,794 s each on 4 vCPUs (AMD EPYC).", "r²SCAN relaxation of the glass in our DFT code, 6 runs (110 atoms): 126 to 556 s each on 16 vCPUs (AMD EPYC, Intel Xeon).", "levels of the glass in our DFT code, once with HSE06 and twice with dielectric-dependent PBE0, 6 runs (110 atoms): 210 to 660 s each on 16 vCPUs (AMD EPYC, Intel Xeon).", "melt and quench of the insulator on the channel with PET-MAD, 10 runs (238 atoms): 694 to 1,422 s each on 16 vCPUs (AMD EPYC, Intel Xeon).", "r²SCAN relaxation of the stack in our DFT code, 10 runs (238 atoms): 95 to 222 s each on 16 vCPUs (AMD EPYC, Intel Xeon)."]}